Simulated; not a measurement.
{"title": "On MgF₂(110), one Mg atom takes 2 NH₃", "sort": "ligand addition", "process": "A model of a step in thermal atomic layer etching. Materials and reagents are varied systematically, so this pair needn't be a known or workable etch.", "surface": "MgF₂(110). The reacting atom is one of the top Mg atoms, chosen for its low coordination. It starts with 5 F as neighbours, of which no F is terminal.", "notation": "Each energy is that of its equation's right side less the left, so it's negative where energy is released. What isn't in square brackets is a gas.", "series": [{"series": "On fluorides and fluorinated surfaces, a metal atom takes 2 NH₃", "what_changes": "the surface", "here": "MgF₂(110)"}, {"series": "On the (110) face of a rutile difluoride, a metal atom takes 2 NH₃", "what_changes": "the compound", "here": "MgF₂"}, {"series": "On MgF₂(110), one Mg atom takes 2 of a neutral base", "what_changes": "the ligand", "here": "NH₃"}, {"series": "On MgF₂(110), one Mg atom takes one NH₃ after another", "what_changes": "their number", "here": 2}], "method": {"slab": "The slab was cut from the crystal, at r²SCAN+rVV10's lattice, as a stoichiometric and nonpolar one whose ending the learned potential PET-MAD chose. Both its sides were relaxed in r²SCAN+rVV10 before its lowest atoms were held. For this record DFT relaxed all but the 40 held atoms of the slab's 144 (Mg₄₈F₉₆), in a periodic cell of 13.02 by 13.78 Å at 62° (1.58 nm²) that is 30 Å high.", "dft": "Plane-wave PAW DFT in our DFT code, with a cutoff of 570 eV (around which the plane waves fade out), the Γ point alone, Gaussian smearing of 0.02 eV and a dipole correction. Each gas is one molecule in a box, at the same cutoff. Structures were converged on r²SCAN+rVV10's own forces, to 0.03 eV/Å unless a doubt says otherwise, by our optimiser, in which a learned potential only chooses the next point. Each energy is then a single point with a search for lower electronic states, magnetic ones included. The values in HSE06-D3(BJ), rev-vdW-DF2, RPBE and ωB97M-V are such single points on r²SCAN+rVV10's structures, and not those methods' own minima or saddles. RPBE has no dispersion term, so can put a state that dispersion binds, as it does a large adsorbed molecule, far too high.", "search": "Each changed surface was searched with the potential PET-MAD-S 1.6, learned from r²SCAN without spin, with D3(BJ) added, in 144 to 528 relaxations from random starts, short hot dynamics, ligands placed anew and hops of anions. Only forms in which every ligand is whole and bonded to the reacting atom, and no other metal atom has moved by over 1.6 Å, were counted. Those counts include a deeper search, from new starts and with more moves of anions, for the surface with 2 NH₃ on its Mg atom and the surface without its Mg atom and 2 F. The vacancy was also searched without the limit on moves. Molecules' shapes and spins were searched with the learned potential OrbMol-v2. DFT relaxed the lowest one or few of each, and its own lowest is given. A lower form may exist.", "crystal": "The bulk crystal is MgF₂ in the space group P4_2/mnm, relaxed in r²SCAN+rVV10, with a 5×5×7 mesh of k-points."}, "known_errors": ["This sort of step hasn't been checked against measurements on surfaces.", "A search with twice the effort and another seed led DFT to a form of one of the changed surfaces over 0.1 eV lower in 11 of 46 repeated cases (by up to 1.33 eV). Those repeats were made without any deeper search. On halides, slabs with 1.5 to 2.1 times the atoms changed 12 cases' energies by 0.076 eV on average (2.1% of their mean size), and by at most 0.22. VASP, on the same structures and where it found the same total moments, changed 26 cases' energies by 0.035 eV on average (1.3% of their mean size), and by at most 0.18. A finer k-mesh changed 24 cases' energies by 0.007 eV on average (0.2% of their mean size), and by at most 0.08.", "With two or more ligands on the atom, one search alone can miss a far lower form. ", "Molecules and crystals passed our check of the changes between like cases, against measured or tabulated enthalpies, which include the vibrations that these energies lack. r²SCAN+rVV10's mean errors, with their shares of the enthalpies' mean size, were 0.17 eV (5%) for 19 sublimations of halides, 0.10 eV (9%) for 13 gaseous dimers and adducts, 0.31 eV (33%) for 9 gas reactions that each exchange two to four F for Cl (half of it from InF₃ alone) and 0.33 eV (35%) for 4 reactions that form gaseous acetylacetonates. In the first two groups its values mostly lie above the enthalpies. On r²SCAN+rVV10's structures the four shares were 4, 8, 50 and 52% in HSE06-D3(BJ); 11, 10, 39 and 46% in rev-vdW-DF2; 43, 42, 41 and 53% in RPBE; 4, 5, 35 and 24% in ωB97M-V.", "Energies are electronic ones, extrapolated to no smearing, with no zero-point, thermal or entropy terms and no spin–orbit coupling. They hold for this slab and coverage, and the slab's size wasn't varied for this case.", "These are differences between minima. No barrier was calculated, nor any decomposition of the ligands, and each gas is the one written molecule, though some would condense or form larger ones."], "values": [{"quantity": "energy to take up the last ligand", "definition": "[the surface with 1 NH₃ on its Mg atom] + NH₃ → [the surface with 2 NH₃ on its Mg atom]", "eV": {"r²SCAN+rVV10": -0.1, "HSE06-D3(BJ)": -0.03, "rev-vdW-DF2": -0.08, "RPBE": 0.21, "ωB97M-V": -0.1}, "agreement": "The 4 methods with dispersion agree on the sign, and span 0.07 eV. RPBE, without dispersion, has the opposite sign to r²SCAN+rVV10."}, {"quantity": "energy for the atom to leave with its ligands", "definition": "[the surface with 2 NH₃ on its Mg atom] → [the surface without its Mg atom and 2 F] + MgF₂(NH₃)₂", "eV": {"r²SCAN+rVV10": 5.41, "HSE06-D3(BJ)": 5.11, "rev-vdW-DF2": 4.7, "RPBE": 3.26, "ωB97M-V": 5.21}, "agreement": "The 4 methods with dispersion agree on the sign, and span 0.71 eV, or 13% of r²SCAN+rVV10's value. RPBE, without dispersion, has the same sign as r²SCAN+rVV10."}, {"quantity": "energy for the atom to leave as its plain halide", "definition": "[the starting surface] → [the surface without its Mg atom and 2 F] + MgF₂", "eV": {"r²SCAN+rVV10": 6.21, "HSE06-D3(BJ)": 5.95, "rev-vdW-DF2": 5.42, "RPBE": 4.37, "ωB97M-V": 5.95}, "agreement": "The 4 methods with dispersion agree on the sign, and span 0.79 eV, or 13% of r²SCAN+rVV10's value. RPBE, without dispersion, has the same sign as r²SCAN+rVV10."}, {"quantity": "energy of the whole removal from this site", "definition": "[the starting surface] + 2 NH₃ → [the surface without its Mg atom and 2 F] + MgF₂(NH₃)₂", "eV": {"r²SCAN+rVV10": 3.9, "HSE06-D3(BJ)": 3.72, "rev-vdW-DF2": 3.33, "RPBE": 2.57, "ωB97M-V": 3.75}, "agreement": "The 4 methods with dispersion agree on the sign, and span 0.57 eV, or 15% of r²SCAN+rVV10's value. RPBE, without dispersion, has the same sign as r²SCAN+rVV10."}, {"quantity": "energy of the vacancy's healing", "definition": "[the surface without its Mg atom and 2 F] → [the surface without its Mg atom and 2 F, with its other metal atoms free to change sites]", "eV": {"HSE06-D3(BJ)": -0.99, "rev-vdW-DF2": -1.0, "RPBE": -0.99, "ωB97M-V": -1.03}}, {"quantity": "energy of the whole removal from the bulk crystal", "definition": "[one Mg atom's share of the bulk crystal] + 2 NH₃ → MgF₂(NH₃)₂", "eV": {"r²SCAN+rVV10": 2.06, "HSE06-D3(BJ)": 2.0, "rev-vdW-DF2": 1.73, "RPBE": 1.24, "ωB97M-V": 1.97}, "agreement": "The 4 methods with dispersion agree on the sign, and span 0.33 eV, or 16% of r²SCAN+rVV10's value. RPBE, without dispersion, has the same sign as r²SCAN+rVV10."}], "notes": ["In the search for the surface with 2 NH₃ on its Mg atom, the learned potential met a form 1.25 eV below its own lowest, in which a ligand was no longer bonded to the reacting atom, and which DFT didn't calculate. That form was passed over, so the state may be metastable.", "The energies of leaving and removal are to the vacancy at the atom's own site. Adding the energy of healing gives them once its neighbours have moved."], "states": {"about": "All of these are r²SCAN+rVV10's, unless a key names another method. An atom's number is its place in the cell, and a bonded neighbour is any atom within about 1.3 times the sum of the covalent radii. A slab's gap and edges are those of the whole thin slab at its k-points, surface states and underside included, so they aren't the material's own. Where a molecule has no bound empty level, its LUMO is a state of its box. The dipole is the whole cell's, and is positive where its positive end is on top. Numbers differ from state to state. Positions are those of the reacting atom, its ligands and their bonded neighbours, or of the atoms around a vacancy, with the vacuum along +z.", "each": [{"state": "the starting surface", "formula": "Mg₄₈F₉₆", "bonded_neighbours_Å": {"Mg47": "F111 1.91, F96 1.96, F128 1.96, F121 1.96, F118 1.96"}, "bonds_that_tie_it_to_the_surface_Å": {"Mg47": [1.91, 1.96, 1.96, 1.96, 1.96]}, "bader_charges_e": {"Mg47": 1.8}, "gap_eV": {"r²SCAN+rVV10": 6.8, "HSE06-D3(BJ)": 8.13}, "band_edges_from_the_vacuum_eV": {"r²SCAN+rVV10": {"highest_filled": -9.19, "lowest_empty": -2.39}, "HSE06-D3(BJ)": {"highest_filled": -10.33, "lowest_empty": -2.2}}, "dipole_e_Å": 0.01, "positions_Å": "Mg47 3.25 3.04 13.72; F96 2.03 4.55 13.90; F111 3.25 3.04 11.81; F118 4.48 1.52 13.90; F121 4.49 4.55 13.90; F128 2.03 1.52 13.91"}, {"state": "the surface with 1 NH₃ on its Mg atom", "formula": "Mg₄₈NH₃F₉₆", "bonded_neighbours_Å": {"Mg47": "F96 2.00, F128 2.00, F111 2.00, F121 2.01, F118 2.01, N145 2.15"}, "bonds_that_tie_it_to_the_surface_Å": {"Mg47": [2.0, 2.0, 2.0, 2.01, 2.01]}, "ligands'_bonds_to_metal_atoms_Å": ["NH₃: N145–Mg47 2.15"], "rise_from_its_starting_place_Å": 0.15, "bader_charges_e": {"Mg47": 1.79, "N145": -1.18, "sum over the ligands": 0.04}, "gap_eV": {"r²SCAN+rVV10": 6.78, "HSE06-D3(BJ)": 8.09}, "dipole_e_Å": 0.45}, {"state": "the surface with 2 NH₃ on its Mg atom", "formula": "Mg₄₈N₂H₆F₉₆", "other_starts_relaxed_by_dft_lie_higher_by_eV": [0.0], "bonded_neighbours_Å": {"Mg47": "F96 2.00, F118 2.00, F121 2.11, F128 2.11, N149 2.32, N145 2.33"}, "bonds_that_tie_it_to_the_surface_Å": {"Mg47": [2.0, 2.0, 2.11, 2.11]}, "ligands'_bonds_to_metal_atoms_Å": ["NH₃: N145–Mg47 2.33", "NH₃: N149–Mg47 2.32"], "rise_from_its_starting_place_Å": 0.74, "bader_charges_e": {"Mg47": 1.79, "N145": -1.17, "N149": -1.17, "sum over the ligands": 0.04}, "gap_eV": {"r²SCAN+rVV10": 6.24, "HSE06-D3(BJ)": 7.2}, "band_edges_from_the_vacuum_eV": {"r²SCAN+rVV10": {"highest_filled": -7.7, "lowest_empty": -1.46}, "HSE06-D3(BJ)": {"highest_filled": -8.52, "lowest_empty": -1.32}}, "dipole_e_Å": 0.94, "positions_Å": "Mg47 3.26 3.04 14.46; F96 2.03 4.58 14.09; F118 4.48 1.50 14.09; F121 4.52 4.55 13.69; F128 2.00 1.52 13.71; N145 4.26 4.07 16.28; H146 4.78 4.94 16.13; H147 5.02 3.40 16.43; H148 3.77 4.18 17.16; N149 2.25 2.05 16.29; H150 1.78 1.16 16.15; H151 1.47 2.69 16.39; H152 2.72 1.99 17.18"}, {"state": "NH₃", "formula": "NH₃", "bader_charges_e": {"N1": -1.05}}, {"state": "the surface without its Mg atom and 2 F", "formula": "Mg₄₇F₉₄", "other_starts_relaxed_by_dft_lie_higher_by_eV": [0.09, 0.3], "bonded_neighbours_Å": {"F109": "Mg31 1.88, Mg29 1.89", "F94": "Mg47 1.87, Mg22 1.88", "F116": "Mg46 1.85, Mg34 1.88", "F125": "Mg20 1.86, Mg46 1.88", "Mg47": "F94 1.87, F131 1.89, F112 1.94, F97 2.03, F121 2.07", "Mg36": "F130 1.87, F131 1.88, F117 1.92, F119 2.04, F118 2.06", "Mg22": "F94 1.88, F127 1.89, F96 1.94, F126 1.98, F95 2.09", "Mg20": "F125 1.86, F133 1.90, F124 1.94, F126 1.99, F93 2.02"}, "gap_eV": {"r²SCAN+rVV10": 6.23, "HSE06-D3(BJ)": 7.53}, "dipole_e_Å": 0.28, "positions_Å": "Mg20 -0.02 1.34 13.72; Mg22 0.05 4.73 13.71; Mg36 6.48 4.38 13.76; Mg47 3.29 5.99 13.79; F94 1.91 4.73 13.98; F109 3.29 3.06 11.81; F116 4.62 1.34 13.96; F125 1.82 1.34 13.99"}, {"state": "MgF₂(NH₃)₂", "formula": "MgN₂H₆F₂", "bonded_neighbours_Å": {"Mg1": "F3 1.80, F2 1.80, N8 2.16, N4 2.16"}, "bader_charges_e": {"Mg1": 1.75, "F2": -0.91, "F3": -0.91, "N4": -1.16, "N8": -1.16}, "homo_lumo_gap_eV": {"r²SCAN+rVV10": 5.98, "HSE06-D3(BJ)": 6.76}, "positions_Å": "Mg1 7.02 8.37 7.68; F2 6.38 7.49 6.25; F3 6.73 9.85 8.65; N4 9.06 8.73 7.05; H5 9.21 9.72 7.20; H6 9.07 8.57 6.05; H7 9.85 8.24 7.44; N8 6.78 6.85 9.19; H9 6.30 7.30 9.97; H10 7.56 6.33 9.59; H11 6.15 6.16 8.79"}, {"state": "MgF₂", "formula": "MgF₂", "bonded_neighbours_Å": {"Mg1": "F3 1.74, F2 1.74"}, "bader_charges_e": {"Mg1": 1.78, "F3": -0.89}}, {"state": "the surface without its Mg atom and 2 F, with its other metal atoms free to change sites", "formula": "Mg₄₇F₉₄", "bonded_neighbours_Å": {"Mg22": "F95 1.91, F110 1.92, F120 1.97, F117 1.98, F127 1.99", "F110": "Mg22 1.92, Mg29 1.98, Mg31 1.99", "F117": "Mg46 1.95, Mg22 1.98, Mg34 2.05", "F95": "Mg22 1.91, Mg47 1.91", "F127": "Mg46 1.99, Mg22 1.99, Mg20 2.01", "F120": "Mg22 1.97, Mg47 1.97, Mg36 1.98", "Mg20": "F94 1.87, F133 1.90, F126 1.96, F93 2.01, F127 2.01", "Mg24": "F97 1.87, F128 1.90, F100 1.96, F99 2.01, F98 2.01"}, "gap_eV": {"r²SCAN+rVV10": 6.66, "HSE06-D3(BJ)": 7.96}, "dipole_e_Å": 0.46}]}, "run_times": ["r²SCAN+rVV10 relaxation in our DFT code, with the learned potential PET-MAD choosing the steps, 8 runs (141 to 152 atoms): 34 to 177 s each on 16 vCPUs (AMD EPYC, Intel Xeon).", "r²SCAN+rVV10 single point in our DFT code, with a search for lower electronic states, 8 runs (141 to 152 atoms): 56 to 203 s each on 16 vCPUs (AMD EPYC, Intel Xeon).", "search for low forms with the learned potential PET-MAD and D3(BJ), 7 runs (141 to 152 atoms): 1,081 to 3,923 s each on 16 vCPUs (AMD EPYC, Intel Xeon).", "search for low forms with the learned potential PET-MAD and D3(BJ) (144 atoms): 3,133 s on 32 vCPUs (AMD EPYC).", "rev-vdW-DF2 single point in our DFT code, with a search for lower electronic states, 5 runs (141 to 152 atoms): 37 to 100 s each on 16 vCPUs (AMD EPYC).", "RPBE single point in our DFT code, with a search for lower electronic states, 5 runs (141 to 152 atoms): 31 to 70 s each on 16 vCPUs (AMD EPYC, Intel Xeon, Intel Xeon 6975P-C).", "HSE06-D3(BJ) single point in our DFT code, with a search for lower electronic states, 3 runs (144 to 152 atoms): 17 to 22 s each on one H100.", "ωB97M-V single point in our DFT code, with a search for lower electronic states, 3 runs (141 to 144 atoms): 32 to 34 s each on one H200.", "ωB97M-V single point in our DFT code, with a search for lower electronic states, 2 runs (148 to 152 atoms): 43 s each on one H100.", "search for a molecule's low forms with the learned potential OrbMol-v2, 3 runs (3 to 11 atoms): 17 to 24 s each on 8 vCPUs (AMD EPYC).", "r²SCAN+rVV10 relaxation of a molecule in our DFT code, with the learned potential OrbMol-v2 choosing the steps, 3 runs (3 to 11 atoms): 15 to 51 s each on 16 vCPUs (AMD EPYC, Intel Xeon).", "r²SCAN+rVV10 single point of a molecule in our DFT code, with a search for lower electronic states, 3 runs (3 to 11 atoms): 31 to 59 s each on 8 vCPUs (AMD EPYC).", "rev-vdW-DF2 single point of a molecule in our DFT code, with a search for lower electronic states, 3 runs (3 to 11 atoms): 17 to 32 s each on 8 vCPUs (AMD EPYC).", "RPBE single point of a molecule in our DFT code, with a search for lower electronic states, 3 runs (3 to 11 atoms): 12 to 19 s each on 8 vCPUs (AMD EPYC).", "HSE06-D3(BJ) single point of a molecule in our DFT code, with a search for lower electronic states, 3 runs (3 to 11 atoms): 21 to 41 s each on 8 vCPUs (AMD EPYC).", "ωB97M-V single point of a molecule in our DFT code, with a search for lower electronic states, 3 runs (3 to 11 atoms): 62 to 149 s each on 8 vCPUs (AMD EPYC).", "HSE06-D3(BJ) single point in our DFT code, with a search for lower electronic states, 2 runs (141 atoms): 14 to 17 s each on one H200.", "r²SCAN+rVV10 single point of the bulk crystal in our DFT code, with a search for lower electronic states (6 atoms): 4 s on 16 vCPUs (AMD EPYC).", "rev-vdW-DF2 single point of the bulk crystal in our DFT code, with a search for lower electronic states (6 atoms): 4 s on 16 vCPUs (AMD EPYC).", "RPBE single point of the bulk crystal in our DFT code, with a search for lower electronic states (6 atoms): 3 s on 16 vCPUs (AMD EPYC).", "HSE06-D3(BJ) single point of the bulk crystal in our DFT code, with a search for lower electronic states (6 atoms): 53 s on 16 vCPUs (AMD EPYC).", "ωB97M-V single point of the bulk crystal in our DFT code, with a search for lower electronic states (6 atoms): 18 s on one H200."]}